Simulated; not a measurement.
{"formula": "Sc3Pd2Zn7", "space_group": "R-3m", "property": "Bader charges", "method": {"name": "r²SCAN, with Bader's analysis of the density", "program": "our DFT code", "known_error": "In our tests on over 100 crystals, our DFT code's and VASP's mean charges of an element differed by 0.01 e in the median, and by about 0.3 e at most, in perchlorates, where our DFT code's match a calculation with all the electrons."}, "notes": ["Sites are numbered by element in the order of the structure's list, and are given only where an element's atoms differ by 0.05 e or more.", "A Bader charge is not an oxidation state: in a salt it's usually smaller, and in an alloy it also counts how the atoms share the space.", "Our own script averages the atoms' charges, and gives any maximum of the density on a bond between two like atoms of a non-metal or metalloid to those atoms.", "Electrons between the atoms, as in an electride, count as an atom's unless the density has a maximum there."], "values": {"mean_charges_e": {"Sc": 1.52, "Pd": -0.85, "Zn": -0.41}, "charges_of_unlike_sites_e": {"Sc1": 1.65, "Sc2": 1.45, "Zn1": -0.75, "Zn2": -0.35}, "mean_basin_volumes_Å3": {"Sc": 12.5, "Pd": 19.6, "Zn": 16.9}}, "structure": {"cell": {"a": 5.16, "c": 25.393}, "sites": [["Sc", "3a", 0, 0, 0], ["Sc", "6c", 0, 0, 0.1453], ["Pd", "6c", 0, 0, 0.3344], ["Zn", "3b", 0, 0, 0.5], ["Zn", "18h", 0.1643, 0.8357, 0.2493]], "relaxed_in": "r²SCAN", "starting_structure": "a calculated one from the Alexandria database"}, "ground_state": {"method": "r²SCAN", "program": "our DFT code", "energy_above_hull_meV_per_atom": 54, "magnetic_order": "none"}, "run_times": {"this_property": ["Our DFT code, r²SCAN single point with Bader charges (12 atoms, 500 k-points): 33 s on 4 vCPUs (AMD EPYC)."]}}